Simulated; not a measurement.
{"formula": "K3Sm2HoO6", "space_group": "C2/m", "property": "Bader charges", "method": {"name": "r²SCAN, with Bader's analysis of the density", "program": "our DFT code", "known_error": "In our tests on ten compounds of lanthanides with 4f in the core, our DFT code's charge on the lanthanide was 0.03 to 0.08 e higher than VASP's, and no other element's differed by more."}, "notes": ["A Bader charge is not an oxidation state: in a salt it's usually smaller, and in an alloy it also counts how the atoms share the space.", "Our own script averages the atoms' charges, and gives any maximum of the density on a bond between two like atoms of a non-metal or metalloid to those atoms.", "The remaining notes are on the crystal's structure and ground state.", "Sm and Ho are calculated as trivalent, with their 4f electrons held in the core, so those moments and levels are left out. Their PAW files are pslibrary's, regenerated with an added f projector that was set by agreement with VASP.", "Sm's empty 4f level may really lie below the conduction band, and narrow the gap.", "The gap in r²SCAN is usually too narrow, unless a real 4f level lies inside it."], "structure": {"cell": {"a": 6.089, "b": 10.548, "c": 6.535, "beta": 108.06}, "sites": [["K", "2a", 0, 0, 0], ["K", "4g", 0, 0.3348, 0], ["Sm", "4h", 0, 0.1667, 0.5], ["Ho", "2d", 0, 0.5, 0.5], ["O", "4i", 0.2378, 0, 0.6885], ["O", "8j", 0.2252, 0.3376, 0.6888]], "relaxed_in": "r²SCAN", "starting_structure": "a calculated one from the Alexandria database"}, "values": {"mean_charges_e": {"K": 0.81, "Sm": 2.1, "Ho": 2.12, "O": -1.46}, "mean_basin_volumes_Å3": {"K": 18.9, "Sm": 15.9, "Ho": 13.5, "O": 16.3}}, "ground_state": {"method": "r²SCAN", "program": "our DFT code", "energy_above_hull_meV_per_atom": 3, "magnetic_order_without_4f_moments": "none"}, "run_times": {"this_property": ["Our DFT code, r²SCAN single point with Bader charges (12 atoms, 192 k-points): 13 s on 4 vCPUs (AMD EPYC)."]}}